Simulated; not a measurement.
{"formula": "Co3SnC", "space_group": "Pm-3m", "property": "orbital make-up of the electronic states", "method": {"name": "r²SCAN, with Löwdin's projections of the states", "program": "our DFT code", "known_error": "In our tests on 61 crystals, our DFT code and VASP agreed within 0.05 eV on a centre and 1 point on a share nine times in ten, but another choice of orbitals often changes a share by 10 to 60% of itself, and typically moves a centre by 0.1 eV, or by 0.3 for an early metal's d and 0.7 for a metal's p."}, "notes": ["Our DFT code projects the states on free atoms' orbitals, made orthogonal by Löwdin's method, and our own script averages over energy, so counts and shares are approximate.", "A shell's centre is the mean energy of the middle 80% of its filled states, over all its element's atoms, and its marks are the means around their 10% and 90% points. Its count includes its share of the bonds, so a formally empty shell has one too.", "Energies are from the Fermi level, and states are counted down to −12 eV, or −17 for Sn 5s, Sn 5p and C 2p. A shell may have gaps between its marks, so its centre is a mean and needn't be a level. Weight in a distant band can pull a mark far out, and the centre too.", "Densities of states are of both spins, and are converged to about 5%, except beside narrow peaks and in dips. Those at the Fermi level are averaged over about 0.1 eV, so beside a steep edge they take in its tail.", "The rest of the states lies in shells that aren't named, such as most elements' outer s, or in no orbital, as between the atoms. Most metals' empty p shells aren't projected on, so their neighbours' counts and shares take in part of that weight.", "These states are calculated without spin–orbit coupling, which would split Sn 5p.", "The remaining notes are on the crystal's structure and ground state.", "r²SCAN puts the magnetic metals Cr, Fe and Co too low in energy beside many of their compounds, so one that has been made can seem unstable, most of all where that element is among its competing phases. r²SCAN puts grey tin, the reference for Sn, about 0.1 eV per atom too far below white tin, the metal (against the real difference in Mehl et al., arXiv:2010.07168). So a metal's formation energy can be about 0.1 eV too high for each Sn atom, as our fit to measured intermetallics also finds, with a wide scatter. That changes its energy above the hull only where elemental Sn is a competing phase.", "r²SCAN can give a metal moments that are too large, or that the real one lacks, and can choose the wrong order."], "values": {"filled_shells": {"Co 3d": {"electrons_per_atom": 7.8, "centre_eV": -2.43, "lower_mark_eV": -5.2, "upper_mark_eV": -0.8}, "Sn 5s": {"electrons_per_atom": 1.4, "centre_eV": -9.19, "lower_mark_eV": -10.3, "upper_mark_eV": -5.5}, "Sn 5p": {"electrons_per_atom": 2.9, "centre_eV": -4.73, "lower_mark_eV": -7.9, "upper_mark_eV": -2.5}, "C 2p": {"electrons_per_atom": 3.5, "centre_eV": -5.86, "lower_mark_eV": -8.0, "upper_mark_eV": -2.8}}, "states_at_the_fermi_level_per_eV_per_atom": 0.33, "mean_states_per_eV_per_atom_in_ranges_from_the_fermi_level": {"−1.5 to 0 eV": 0.92, "−0.3 to 0 eV": 0.37, "0 to 0.3 eV": 0.44, "0 to 1.5 eV": 0.63}, "shares_at_the_fermi_level_percent": {"Co 3d": 87, "C 2p": 7, "Sn 5p": 2, "Sn 5s": 1, "the rest": 2}, "states_at_the_fermi_level_per_eV_per_atom_of_its_element": {"Co 3d": 0.48, "Sn 5s": 0.016, "Sn 5p": 0.041, "C 2p": 0.12}}, "structure": {"cell": {"a": 3.825}, "sites": [["Co", "3c", 0, 0.5, 0.5], ["Sn", "1a", 0, 0, 0], ["C", "1b", 0.5, 0.5, 0.5]], "relaxed_in": "r²SCAN", "starting_structure": "a calculated one from the Materials Project"}, "ground_state": {"method": "r²SCAN", "program": "our DFT code", "energy_above_hull_meV_per_atom": 148, "magnetic_order": "ferromagnetic"}, "notes_on_the_results": {"notes": ["Within 1.5 eV of the Fermi level the density of states, per eV and atom and averaged over about 0.1 eV, is highest (2.55) at the lower end of that range. Within 1.5 eV of the Fermi level it is lowest (0.33) at the Fermi level."]}, "run_times": {"this_property": ["Our DFT code, r²SCAN single point with density of states (5 atoms, 9×9×9 k-mesh, 17×17×17 k-mesh for the density of states, spin-polarised): 25 s on 4 vCPUs (AMD EPYC)."]}}